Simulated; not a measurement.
{"step": "cyclo[C(CCH2)CHCHCHCH]* → cyclo[C(CCH2)CCHCHCH]* + H*", "face": "CoSi₂(110)", "about": "Part of a network of reactions for the thermal atomic layer deposition of CoSi2 on itself. The slab was cut from the crystal at rev-vdW-DF2's lattice (a = 5.349 Å), and is 7.6 Å thick, with its lowest 60% of atoms held and Co and Si outermost. In rev-vdW-DF2 its surface energy is 16% above that of the lowest face that was tried, (111), at chemical potentials midway between those of the film's equilibria with its two neighbouring solids. In rev-vdW-DF2's tests of this slab with Cl, CO and an adatom, a finer k-mesh than the energies' moved an energy of adsorption by up to 0.03 eV (1.8%), a wider cell (where the site was the same) by 0.02 eV (1.3%), and more held layers by 0.03 eV (1.8%), where the percentages are of those energies' mean size.", "method": "Plane-wave PAW DFT in our DFT code. rev-vdW-DF2 made the structures and vibrations, from starts that learned potentials proposed, and r²SCAN+rVV10, optB88-vdW and RPBE are single points on those structures. optB88-vdW is close kin to rev-vdW-DF2, so their agreement shows little, and RPBE has no dispersion, so it binds large fragments too weakly. A star marks what is adsorbed. Each fragment is alone in its cell on a clean face, where a film that grows is crowded and rough. Energies are electronic, with no zero-point energy unless they say so. The slab is Co30Si60, with its lowest 54 atoms held, in a cell of 1.21 nm² by 25 Å, with a dipole correction. Its k-mesh is 2×2 shifted for structures and 3×3 shifted for energies, which are extrapolated from a Gaussian smearing of 0.2 eV. Each energy had a search for lower electronic states. rev-vdW-DF2's also tested for a magnet, and the other methods have spin only where it found one. Wavenumbers are with the slab held still, so by the reduced mass the stretch of a bond to one of its atoms is too low, by up to about half where that atom is much the lighter. Reactants and products are each at their lowest found, and apart, from runs that aren't among those timed here. Free molecules and solids were relaxed in rev-vdW-DF2 too, in cells and meshes of their own, and each method has one cutoff for them and the slab. Atoms count as bonded within 1.22 times the sum of their covalent radii plus 0.1 Å, and hollows of different stacking aren't told apart.", "search": "The learned potential PET-MAD began 18 scans and 40 guesses with the bonds half made, and refined the lowest, which it also tried at 24 other places. Another learned potential climbed from 32 copies of the lowest tops. DFT tried 4 of the lowest paths, and a lower one may exist. Moves between sites and conformers are taken to be faster than the step. One calculator jumped between all these structures, which is the likely cause of any warning on its trajectory's energy.", "known_errors": ["Against 15 barriers of small molecules on Ru, Rh, Ir and NiAl, derived from measurements (three are those of functionals that match molecular beams, one of them RPBE), the mean absolute error was 0.41 eV (46% of the mean size) in rev-vdW-DF2, 0.50 (55%) in r²SCAN+rVV10, 0.35 (39%) in optB88-vdW and 0.16 (18%) in RPBE. On average rev-vdW-DF2 put the 7 from the gas 0.56 eV (77%) too low, the 5 splittings on the surface 0.29 eV (31%) too low and the 3 recombinations 0.28 eV (22%) too high. In rev-vdW-DF2, 29 differences between them of over 0.2 eV (0.87 on average) were 58% off, and 86% had the right sign. So rev-vdW-DF2 missed our pass mark (0.2 eV and 25%, with differences under 50% off and 85% right in sign). RPBE met it. Trends between faces are barely tested. No measured case had a halogen, a precursor or a large ligand, or was on Mo or a silicide.", "A random 162 steps were searched again on PET-MAD alone, about three times as hard and from another seed. In rev-vdW-DF2 its top was over 0.1 eV lower (about 14% of a typical barrier) in 24, and that much higher in 11. Only 10 of the lower ones were converged saddles that lead to the products, and those were at most 0.5 eV lower.", "As a test of the program alone, VASP made r²SCAN+rVV10 single points on the same structures for 1099 steps of smaller fragments without spin. Its barriers differed from our DFT code's by a mean 0.004 eV (0.6% of their mean size), and by at most 0.03."], "outcome": "The top is a saddle that was converged on DFT's forces, with a negative curvature along its mode. DFT relaxations from its two sides gave the structures before and after it. Those could stop at 0.05 eV/Å, so either may be a shelf and no true minimum.", "top_above_the_reactants_eV": {"rev-vdW-DF2": 0.68, "r²SCAN+rVV10": 0.68, "optB88-vdW": 0.61, "RPBE": 0.48, "range": "0.20 eV, 33% of their mean size (0.07 eV without RPBE)"}, "top_above_the_free_molecule_eV": {"rev-vdW-DF2": -2.29, "r²SCAN+rVV10": -2.72, "optB88-vdW": -2.21, "RPBE": -0.75, "range": "1.97 eV, 99% of their mean size (0.51 eV without RPBE)", "signs": "agree"}, "reaction_energy_eV": {"rev-vdW-DF2": -0.05, "r²SCAN+rVV10": -0.12, "optB88-vdW": -0.09, "RPBE": -0.2, "range": "0.15 eV, 130% of their mean size (0.07 eV without RPBE)", "signs": "agree"}, "rates": {"about": "By transition-state theory, at kT/h over the highest in free energy of the top and the two sides, with no tunnelling, diffusion or count of equivalent paths. Where two fragments meet, a constant is per site, and is to be multiplied by both coverages. The adsorbate's atoms vibrate harmonically on a rigid slab, with imaginary modes and those under 50 cm⁻¹ raised to that, which understates the entropy of what is loosely bound.", "°C": [200, 300, 400], "forward": {"rev-vdW-DF2_zero_point_change_to_the_top_eV": -0.11, "rev-vdW-DF2_prefactor_over_the_top_at_300_°C_per_s": "6.2e+13", "log10_rate_constant_per_s": {"rev-vdW-DF2": [7.6, 8.8, 9.6], "r²SCAN+rVV10": [7.6, 8.8, 9.6], "optB88-vdW": [8.4, 9.4, 10.1], "RPBE": [9.7, 10.5, 11.1], "range": [2.1, 1.7, 1.5], "range_without_RPBE": [0.8, 0.6, 0.5]}}, "backward": {"rev-vdW-DF2_zero_point_change_to_the_top_eV": -0.01, "rev-vdW-DF2_prefactor_over_the_top_at_300_°C_per_s": "1.3e+13", "log10_rate_constant_per_s": {"rev-vdW-DF2": [5.3, 6.7, 7.7], "r²SCAN+rVV10": [4.6, 6.2, 7.2], "optB88-vdW": [5.7, 7.1, 8.0], "RPBE": [5.9, 7.2, 8.1], "range": [1.3, 1.0, 0.9], "range_without_RPBE": [1.1, 0.9, 0.8]}}, "from_the_gas": {"about": "Of an ideal gas that is trapped at every collision, and then either leaves or takes this step, on 15 sites a nm².", "collisions_per_site_and_s_at_10_Pa": [8500.0, 7700.0, 7100.0], "log10_chance_per_collision": {"rev-vdW-DF2": [0.0, 0.0, 0.0], "r²SCAN+rVV10": [0.0, 0.0, 0.0], "optB88-vdW": [0.0, 0.0, 0.0], "RPBE": [0.0, 0.0, -0.3], "range": [0.0, 0.0, 0.3], "range_without_RPBE": [0.0, 0.0, 0.0]}}}, "in_rev-vdW-DF2": {"apart": {"cyclo[C(CCH2)CHCHCHCH]*": "C to 1 Co (×3); C to 1 Co and 1 Si; C to 1 Si (×2)", "cyclo[C(CCH2)CCHCHCH]*": "C to 1 Co (×2); C to 1 Co and 1 Si (×2)", "H*": "H to 1 Co and 1 Si"}, "along_the_path": {"before": {"eV_against_the_top_on_the_structures_mesh": -0.47, "parting_C6–H7_Å": 1.12, "bonded": "C to 1 Si (×3); C to 1 Co and 1 Si"}, "top": {"eV_against_the_top_on_the_structures_mesh": 0.0, "parting_C6–H7_Å": 1.67, "bonded": "C to 1 Si (×2); C to 1 Co and 1 Si; H to 1 Co"}, "after": {"eV_against_the_top_on_the_structures_mesh": -0.33, "parting_C6–H7_Å": 2.72, "bonded": "C to 1 Si (×2); C to 1 Co and 1 Si; H to 1 Co and 1 Si"}}, "at_the_top": {"bonds_to_the_slab_Å": {"C1–Si(s)": [1.97], "C4–Si(s)": [1.89], "C6–Co(s)": [1.99], "C6–Si(s)": [2.02], "H7–Co(s)": [1.51]}, "own_bonds_Å": {"C1–C4": 1.46, "C4–C5": 1.38, "C5–C6": 1.47, "C6–C8": 1.44, "C8–C10": 1.42, "C5–C12": 1.44, "C10–C12": 1.39}, "bader_charge_e": -1.77, "bader_charges_e": {"C1": -0.54, "C4": -0.66, "C5": -0.01, "C6": -0.59, "C8": -0.08, "C10": -0.02, "C12": -0.04}, "work_function_eV": {"clean": 5.09, "with_it": 4.53}, "d_band_centre_of_the_bonded_atoms_when_clean_eV": -1.17, "largest_move_of_a_slab_atom_Å": 0.37, "wavenumbers_cm-1": "745i 60 120 166 214 246 288 327 409 467 511 533 562 655 687 738 763 794 816 891 930 979 1039 1052 1087 1110 1157 1241 1293 1355 1396 1443 1501 1903 2963 3029 3090 3118 3136", "structure_Å": "C1 0.00 0.00 1.75; H2 0.53 0.55 2.54; H3 0.15 -1.08 1.84; C4 -1.37 0.41 1.48; C5 -1.95 1.56 1.98; C6 -3.28 2.01 1.53; H7 -4.31 0.70 1.55; C8 -3.63 3.08 2.42; H9 -4.60 3.57 2.45; C10 -2.54 3.34 3.30; H11 -2.52 4.12 4.05; C12 -1.53 2.42 3.05; H13 -0.59 2.35 3.58; Si(s) 0.66 0.51 -0.04; Si(s) -2.24 -0.38 -0.01; Co(s) -4.19 1.00 0.08; Si(s) -3.52 3.19 -0.08"}}, "notes": ["No barrier was sought between the gas and its adsorbed state."], "run_times": ["a search for a fragment's poses with the learned potential PET-MAD (103 atoms): 1,837 s on 16 vCPUs (Intel Xeon).", "a search for a step's saddles with the learned potential PET-MAD (103 atoms): 769 s on 16 vCPUs (AMD EPYC).", "rev-vdW-DF2 search for a saddle and its ends in our DFT code, with the learned potential PET-MAD choosing the steps, 2 runs (103 atoms): 1,246 to 3,943 s each on 16 vCPUs (Intel Xeon).", "rev-vdW-DF2 relaxation of a slab in our DFT code (90 atoms): 25 s on 16 vCPUs (AMD EPYC).", "rev-vdW-DF2 single point on a slab in our DFT code, with a search for lower electronic states, 3 runs (90 to 103 atoms): 59 to 470 s each on 16 vCPUs (AMD EPYC, Intel Xeon).", "r²SCAN+rVV10 single point on a slab in our DFT code, with a search for lower electronic states, 2 runs (90 to 103 atoms): 132 to 395 s each on 16 vCPUs (AMD EPYC, Intel Xeon).", "optB88-vdW single point on a slab in our DFT code, with a search for lower electronic states, 2 runs (90 to 103 atoms): 45 to 154 s each on 16 vCPUs (AMD EPYC, Intel Xeon).", "RPBE single point on a slab in our DFT code, with a search for lower electronic states, 2 runs (90 to 103 atoms): 38 to 77 s each on 16 vCPUs (AMD EPYC, Intel Xeon).", "searches for saddles and their ends with a learned potential, and not DFT (103 atoms): 28 s on one shared H100.", "rev-vdW-DF2 force constants of an adsorbate by finite differences in our DFT code, 3 runs (103 atoms): 408 to 1,230 s each on 16 vCPUs (AMD EPYC, Intel Xeon)."]}